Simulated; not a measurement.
{"formula": "Ba2Au4In2Ga", "space_group": "I4/mmm", "property": "optical response and colour of a metal", "method": {"name": "r²SCAN", "program": "dft", "known_error": "In our tests on 21 metals, its reflectance near 633 nm missed the measured one by 4 percentage points in the median, but by 19 to 28 in copper, TiN and AuAl₂, and in an earlier test by 38 in VN."}, "notes": ["The spectrum is that of independent particles, without local fields or spin–orbit coupling. The free electrons' damping isn't calculated, but taken as 0.1 eV. The transitions between bands are smeared by 0.1 eV, and their lifetimes, which would smooth peaks and dips, are left out.", "A reflectance is a flat surface's at normal incidence, and the colour is that of its mirror reflection in daylight. They and ε are means over polarisations. The film is free-standing and has that mean ε, and the sunlight is AM1.5G. The sphere is far smaller than the wavelength, and a value for a range is a mean over photon energy.", "r²SCAN puts the filled d bands of Au too high, so any transitions from them begin too low, in a true metal by some tenths of an eV.", "The lowest plasmon is taken as the first energy at which ε₁ rises through zero with an ε₂ under 2, or under 5 if that zero is sharp. The strongest peak of energy loss can lie far higher. Over 8 eV ε₁ often grazes zero, so the plasmon can be many eV wide, and another zero could have counted. Its energy hasn't been tested against measurement."], "values": {"unscreened_plasma_energy_of_free_electrons_eV": 5.04, "least_unscreened_plasma_energy_over_polarisations_eV": 4.93, "polarisation_of_plasmon_and_onset": "none, as they are those of the mean ε", "lowest_plasmon_eV": 10.51, "interband_onset_eV": null, "reflectance_percent": {"450 nm": 50, "550 nm": 54, "633 nm": 63, "650 nm": 65}, "permittivity_at_633_nm": {"ε1": -8.2, "ε2": 11}, "interband_ε2": {"0.5 eV": 42, "0.75 eV": 50, "1 eV": 34, "1.25 eV": 23, "1.5 eV": 15, "2 eV": 10, "3 eV": 9.2, "5 eV": 4.9}, "plasmonic_quality_−ε1/ε2_at_633_nm": 0.76, "colour_CIELAB": {"L*": 79, "a*": 5, "b*": 5, "C*": 7}, "sunlight_absorbed_by_an_opaque_piece_percent": 33, "daylight_through_a_10_nm_film_percent": 39, "width_of_hyperbolic_range_eV": 0.0, "absorption_of_a_small_sphere_in_water_um2_per_um3": {"400 to 700 nm": 26, "700 to 1350 nm": 4.9}, "mean_interband_ε2_from_800_to_2500_nm": 32}, "structure": {"cell": {"a": 7.184, "c": 9.089}, "sites": [["Ba", "4d", 0, 0.5, 0.25], ["Au", "8h", 0.2555, 0.2555, 0], ["In", "4e", 0, 0, 0.3306], ["Ga", "2a", 0, 0, 0]], "relaxed_in": "r²SCAN", "starting_structure": "a calculated one from the Alexandria database"}, "ground_state": {"method": "r²SCAN", "program": "dft", "energy_above_hull_meV_per_atom": 122, "magnetic_order": "none"}, "notes_on_the_results": {"notes": ["The free electrons' plasma energy is 5.04 eV (4.9 across c and 5.2 along c). With the transitions between bands, the lowest plasmon lies at 10.51 eV, where the mean ε₁ rises through zero and ε₂, with the free electrons' part, is 1.0. By axis, the lowest plasmons are: none under 8 eV across c and 4.06 eV along c.", "The mean ε₂ of the transitions between bands is already over 1 at 0.3 eV, the lowest energy that is looked at, so no onset is given. A clear window, in which it stays under 1 just above the plasmon, is looked for only where the plasmon lies under 5 eV.", "At 633 nm, depending on the polarisation, it reflects 64% across c and 62% along c, a contrast of 2 points.", "Between 0.5 and 5 eV, a small sphere of it in water absorbs with its most prominent peak at 3.88 eV, where its cross-section for each volume is 76 μm² per μm³ and ε is −1.5 + 3.2i for the polarisation that absorbs most. The sphere's plasmon needs ε₁ near −3.5 and a small ε₂.", "From 5.32 eV to 5.79 eV, ε₁ is negative for one polarisation and positive for another, and that is the widest of several such stretches. But to count as hyperbolic it has to be larger in size than ε₂ in both, and no such range is 0.05 eV wide. Within that stretch it comes nearest at 5.64 eV, where ε is −1.8 + 4.3i across c and 0.58 + 4.5i along c."]}, "run_times": {"this_property": ["r²SCAN single point with independent-particle optics (9 atoms, 7×7×7 k-mesh, 145 bands, k·p interpolation between the k-points): 2.2 min on 4 vCPUs (Intel Xeon)."]}}